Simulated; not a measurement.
{"formula": "Y3BO6", "space_group": "Cmc2_1", "property": "electronic permittivity and Born charges", "method": {"name": "HSE06 perturbation theory, with the ions held, on the structure from r²SCAN", "program": "dft", "known_error": "In our tests of HSE06 on 19 crystals without moments, the electronic permittivity was typically 2% from the measured one, and at worst 35% too low."}, "notes": ["The indices and the reflectance, at normal incidence, hold well below the gap and above the vibrations, and the polarisability is by Clausius and Mossotti's relation. A single permittivity is a mean over directions, and the single index and the reflectance follow from the mean electronic permittivity. The principal indices are listed lowest first, and the birefringence is their spread.", "Tensors have x along a and y in the plane of a and b, and a Born tensor is that of the atom at its site's listed position, with a row for each direction of the field. An element's sites are numbered in the structure's order.", "The structure's stability wasn't tested in HSE06.", "The remaining notes are on the crystal's structure and ground state.", "The gap in r²SCAN is typically 20 to 30% too narrow, by our tests."], "structure": {"cell": {"a": 8.702, "b": 10.907, "c": 5.128}, "sites": [["Y", "4a", 0, 0.1056, 0], ["Y", "8b", 0.1909, 0.3914, 0.0447], ["B", "4a", 0, 0.3064, 0.5963], ["O", "4a", 0, 0.2946, 0.3039], ["O", "4a", 0, 0.4368, 0.6981], ["O", "8b", 0.1381, 0.2452, 0.7203], ["O", "8b", 0.1604, 0.0138, 0.2759]], "relaxed_in": "r²SCAN", "starting_structure": "a calculated one from the Alexandria database"}, "values": {"electronic_permittivity": 3.58, "refractive_index": 1.89, "principal_refractive_indices": [1.873, 1.9, 1.904], "birefringence": 0.031, "reflectance_below_the_gap": 0.095, "electronic_polarisability_Å3_per_formula_unit": 13.4, "electronic_permittivity_tensor": [[3.63, 0, 0], [0, 3.51, 0], [0, 0, 3.61]], "born_charges_e": [{"site": "Y1", "mean": 3.64, "tensor": [[3.64, 0, 0], [0, 3.51, -0.24], [0, -0.2, 3.76]]}, {"site": "Y2", "mean": 3.74, "tensor": [[3.88, 0.34, 0.18], [0.3, 3.63, 0], [0.14, -0.04, 3.72]]}, {"site": "B", "mean": 2.51, "tensor": [[2.26, 0, 0], [0, 2.37, -0.06], [0, 0.05, 2.9]]}, {"site": "O1", "mean": -2.24, "tensor": [[-1.87, 0, 0], [0, -1.8, 0.09], [0, -0.01, -3.05]]}, {"site": "O2", "mean": -2.14, "tensor": [[-2.0, 0, 0], [0, -2.49, -0.05], [0, -0.02, -1.93]]}, {"site": "O3", "mean": -2.2, "tensor": [[-2.33, 0.36, -0.07], [0.41, -2.3, -0.11], [-0.03, -0.08, -1.97]]}, {"site": "O4", "mean": -2.43, "tensor": [[-2.57, -0.11, -0.18], [-0.07, -2.13, -0.13], [-0.14, -0.11, -2.59]]}]}, "ground_state": {"method": "r²SCAN", "program": "dft", "energy_above_hull_meV_per_atom": 76, "magnetic_order": "none"}, "run_times": {"this_property": ["HSE06 single point (20 atoms, 16 k-points): 11 s on 16 vCPUs (AMD EPYC).", "HSE06 DFPT permittivity and Born charges with their ground state (20 atoms, 16 k-points, further k-points of its own for the field's response): 71 s on 16 vCPUs (Intel Xeon).", "Together these used 22 vCPU-minutes."]}}